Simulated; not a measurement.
{"formula": "Y2ScMg", "space_group": "Imm2", "property": "relaxed structure and formation energy", "method": {"name": "r²SCAN", "program": "dft", "known_error": "On alloys and other crystals with few anions or none in our tests, it missed measured formation enthalpies by 0.05 eV per atom and volumes by 1.5% on average. Its competing phases and elements may have used any of our builds. Put on one zero, their energies agreed within 0.13 meV per atom in nine of ten, but about one magnetic run in fifty ended in another state."}, "notes": ["A learned potential took the relaxation's first steps, and DFT finished it. No distortion of lower symmetry was looked for, except any that an order of spins or orbitals brings, so the crystal may be unstable against one.", "The hull is built from a list of measured and predicted phases of these elements, in the same method. Most of those were relaxed by a learned potential and then loosely by DFT, which in a few left the potential's cell as it was.", "In our tests the cohesive energies of 22 transition metals missed by 0.4 eV per atom on average, and a compound carries its elements' errors in proportion.", "The states at the Fermi level are averaged over about 0.1 eV.", "A label such as Y1 counts that element's sites, in the structure's order.", "The formation energy is relative to hcp Y (ferromagnetic in r²SCAN, unlike the real metal; the moments lower that metal by about 40 meV per Y atom), hcp Sc (ferromagnetic in r²SCAN, unlike the real metal; the moments lower that metal by about 40 meV per Sc atom) and hcp Mg.", "Our list of phases has no other structure of this formula, so none was compared."], "values": {"formation_energy_eV_per_atom": -0.004, "energy_above_hull_meV_per_atom": 52, "cohesive_energy_eV_per_atom": 3.5, "band_gap_eV": 0.0, "states_at_fermi_level_per_eV_per_atom": 1.1, "unenhanced_sommerfeld_coefficient_mJ_per_K2_per_mol_of_atoms": 2.6, "density_g_per_cm3": 3.62, "volume_Å3_per_atom": 28.35, "magnetic_order": "none", "dimensions_of_bonding": 3, "is_polar": true, "nearest_neighbours_Å": {"Sc–Mg": 3.07, "Y–Mg": 3.27}, "neighbours": {"Y1": "2 Mg at 3.27 Å, 4 Sc at 3.31 Å and 6 Y (2 at 3.65, 2 at 3.66 and 2 at 3.76 Å)", "Y2": "4 Mg at 3.28 Å, 4 Sc (2 at 3.55 and 2 at 3.74 Å) and 6 Y (2 at 3.65, 2 at 3.66 and 2 at 3.76 Å)", "Sc": "2 Mg at 3.07 Å, 8 Y (4 at 3.31, 2 at 3.55 and 2 at 3.74 Å) and 2 Sc at 3.76 Å", "Mg": "2 Sc at 3.07 Å and 6 Y (2 at 3.27 and 4 at 3.28 Å)"}, "shortest_distances_of_other_pairs_Å": {"Mg–Mg": 3.76}, "lowest_mixture_of_other_formulas": [{"formula": "YMg", "space_group": "Pm-3m", "share_of_atoms": 0.5, "formation_energy_eV_per_atom": -0.112, "structure_is_from": "the Materials Project"}, {"formula": "Sc", "share_of_atoms": 0.25}, {"formula": "Y", "share_of_atoms": 0.25}], "energy_above_that_mixture_meV_per_atom": 52}, "structure": {"cell": {"a": 3.764, "b": 5.358, "c": 11.247}, "sites": [["Y", "2a", 0, 0, 0], ["Y", "2b", 0, 0.5, 0.2211], ["Sc", "2a", 0, 0, 0.4537], ["Mg", "2b", 0, 0.5, 0.7375]], "relaxed_in": "r²SCAN", "before_relaxation": {"source": "a calculated one from the Alexandria database", "space_group": "Imm2", "cell": {"a": 3.742, "b": 5.35, "c": 11.182}, "sites": [["Y", "2a", 0, 0, 0], ["Y", "2b", 0, 0.5, 0.2221], ["Sc", "2a", 0, 0, 0.4557], ["Mg", "2b", 0, 0.5, 0.7381]]}}, "notes_on_the_results": {"notes": ["No lower state came from starting with parallel or opposed spins. The first, coarse run had moments, which died in the relaxation."]}, "run_times": {"relaxation_and_ground_state": ["The learned potential PET-MAD, first guess at the structure, which DFT may not use (4 atoms): 10 s on 4 vCPUs (AMD EPYC).", "r²SCAN single point, 11 runs: from 12 s (4 atoms, 432 k-points, light settings) to 47 s (8 atoms, 216 k-points, spin-polarised, light settings) on 4 vCPUs (Intel Xeon), summing to 4.6 min.", "r²SCAN single point, 4 runs (8 atoms, spin-polarised, light settings): from 13 s (240 k-points) to 35 s (216 k-points) on 16 vCPUs (Intel Xeon), summing to 94 s.", "r²SCAN relaxation, 3 runs (4 atoms, 5 steps): from 22 s to 32 s (both of those: 320 k-points, spin-polarised) on 16 vCPUs (Intel Xeon), summing to 80 s.", "r²SCAN single point with band energies (4 atoms, 432 k-points, bands at 307 k-points): 28 s on 4 vCPUs (Intel Xeon).", "Together these used 67 vCPU-minutes."]}}